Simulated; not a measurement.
{"formula": "Ag2BeSnS4", "space_group": "I-4", "property": "effective masses", "method": {"name": "r²SCAN without spin–orbit coupling or phonons, as the bare bands' conductivity masses, averaged over each edge's carriers at 300 K", "program": "The DFT code and BoltzTraP2 26.3.1", "known_error": "In our tests against HSE06 with spin–orbit coupling, r²SCAN's mean masses were 8% off for the electrons of 12 semiconductors and 13% off for the holes of nine, which were mostly too light."}, "notes": ["A carrier's mass is the harmonic mean over directions.", "The distance to the next band is the least at one k-point, among the states within 0.1 eV of the edge.", "The remaining notes are on the crystal's structure and ground state.", "r²SCAN puts Cu's and Ag's filled d levels too high, so such a compound's gap is typically 0.6 to 1.1 eV too narrow, and can close."], "values": {"electron_mass_mₑ": 0.23, "electron_masses_by_direction_mₑ": {"in the ab plane": 0.24, "along c": 0.22}, "electron_density_of_states_mass_mₑ": 0.22, "effective_density_of_conduction_states_at_300_K_per_cm3": 2.6e+18, "conduction_bottom_at": "Γ", "distance_to_the_next_conduction_band_eV": 1.51, "hole_mass_mₑ": 1.3, "hole_masses_by_direction_mₑ": {"in the ab plane": 1.4, "along c": 1.3}, "hole_density_of_states_mass_mₑ": 2.5, "effective_density_of_valence_states_at_300_K_per_cm3": 9.8e+19, "valence_top_at": "Γ", "distance_to_the_next_valence_band_eV": 0.17}, "structure": {"cell": {"a": 5.734, "c": 10.321}, "sites": [["Ag", "2a", 0, 0, 0], ["Ag", "2c", 0, 0.5, 0.25], ["Be", "2b", 0, 0, 0.5], ["Sn", "2d", 0, 0.5, 0.75], ["S", "8g", 0.2079, 0.2273, 0.6133]], "relaxed_in": "r²SCAN", "starting_structure": "a calculated one from the Alexandria database"}, "ground_state": {"method": "r²SCAN", "program": "dft", "energy_above_hull_meV_per_atom": 2, "magnetic_order": "none"}, "run_times": {"this_property": ["r²SCAN single point with band energies (8 atoms, 4×4×4 k-mesh, bands at 48 k-points): 10 s on 4 vCPUs (AMD EPYC).", "r²SCAN single point with band energies, 5 runs (8 atoms, 4×4×4 k-mesh): from 6 s (bands at 181 k-points) to 11 s (bands at 320 k-points) on 16 vCPUs (AMD EPYC), summing to 45 s.", "BoltzTraP2, band interpolation and Boltzmann transport (8 atoms, 4 bands, 739 irreducible k-points): 28 s on 4 vCPUs (Intel Xeon).", "Together these used 15 vCPU-minutes."]}}